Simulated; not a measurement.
{"formula": "Zr4CuAu", "space_group": "P4/mmm", "property": "electric field gradients and quadrupole couplings", "method": {"name": "r²SCAN", "program": "dft", "known_error": "These runs use's own PAW data, which differ from the ground state's."}, "notes": ["The gradients are for atoms at rest. Vzz is the tensor's principal value of largest size. A coupling is the size of eQVzz/h, for the isotope's tabulated quadrupole moment Q (Stone, IAEA, INDC(NDS)-0833, 2021). A site's number counts its element's sites in the structure's order.", "Spin–orbit coupling is left out, which can move the gradients at and beside Au. In our tests it moved some heavy elements' by next to nothing, and Bi's in Bi₂Se₃ by over half."], "caution": "Some of these results are doubtful; see the notes after them.", "structure": {"cell": {"a": 3.258, "c": 11.437}, "sites": [["Zr", "2g", 0, 0, 0.3343], ["Zr", "2h", 0.5, 0.5, 0.1477], ["Cu", "1a", 0, 0, 0], ["Au", "1d", 0.5, 0.5, 0.5]], "relaxed_in": "r²SCAN", "starting_structure": "a calculated one from the Open Quantum Materials Database"}, "values": {"sites": {"Zr1": {"Vzz_1e21_V_per_m2": -0.19, "asymmetry": 0.0, "isotope": "91Zr", "quadrupole_coupling_size_MHz": 0.817, "highest_NQR_line_MHz": 0.245}, "Zr2": {"Vzz_1e21_V_per_m2": null}, "Cu": {"Vzz_1e21_V_per_m2": -3.71, "asymmetry": 0.0, "isotope": "63Cu", "quadrupole_coupling_size_MHz": 19.8, "highest_NQR_line_MHz": 9.88}, "Au": {"Vzz_1e21_V_per_m2": -18.4, "asymmetry": 0.0, "Vzz_axis": "along c", "isotope": "197Au", "quadrupole_coupling_size_MHz": 244, "highest_NQR_line_MHz": 122}}}, "ground_state": {"method": "r²SCAN", "program": "dft", "energy_above_hull_meV_per_atom": 17, "magnetic_order": "none"}, "notes_on_the_results": {"notes": ["In 10²¹ V/m², Vzz comes out as +0.18 (asymmetry 0.00) at Zr2. That isn't given as a value, since it changes much with the k-points.", "By Löwdin's projections in the DFT code, Au's d orbitals hold 9.58 electrons, and dxy + dx²−y² − (dxz + dyz)/2 − dz² is 0.00, with z along the axis of Vzz. These counts move charge from anions to cations, so they compare only between sites with like neighbours, and to about 0.03 electron. A positive imbalance makes Vzz more positive, but uneven p orbitals, which aren't counted, often outweigh it.", "The gradient at Au is less sure than the known error says. Those of linear gold(I) were 11 to 38% too small, and those of square-planar gold(III) up to 1.9 mm/s off, most of all where the measured one is near zero.", "At Zr1 and Cu, a coarser mesh of k-points may change the gradient by up to a quarter, or by 0.04 × 10²¹ V/m² where it is small."]}, "run_times": {"this_property": ["r²SCAN single point with electric field gradients (6 atoms, 3,240 k-points): 22 s on 4 vCPUs (AMD EPYC).", "r²SCAN single point with electric field gradients on a coarser k-mesh as a check (6 atoms, 1,536 k-points): 38 s on 4 vCPUs (Intel Xeon).", "r²SCAN single point (6 atoms, 726 k-points): 19 s on 4 vCPUs (AMD EPYC).", "Together these used 5.3 vCPU-minutes."]}}